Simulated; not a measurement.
{"formula": "VCoNiIr", "space_group": "Pmmm", "property": "orbital make-up of the electronic states", "method": {"name": "r²SCAN, with Löwdin's projections of the states", "program": "our DFT code", "known_error": "In our tests on 61 crystals, our DFT code and VASP agreed within 0.05 eV on a centre and 1 point on a share nine times in ten, but another choice of orbitals often changes a share by 10 to 60% of itself, and typically moves a centre by 0.1 eV, or by 0.3 for an early metal's d and 0.7 for a metal's p."}, "notes": ["Our DFT code projects the states on free atoms' orbitals, made orthogonal by Löwdin's method, and our own script averages over energy, so counts and shares are approximate.", "A shell's centre is the mean energy of the middle 80% of its filled states, over all its element's atoms, and its marks are the means around their 10% and 90% points. Its count includes its share of the bonds, so a formally empty shell has one too.", "Energies are from the Fermi level, and states are counted down to −12 eV, or −17 for V 3d. A shell may have gaps between its marks, so its centre is a mean and needn't be a level. Weight in a distant band can pull a mark far out, and the centre too.", "Densities of states are of both spins, and are converged to about 5%, except beside narrow peaks and in dips. Those at the Fermi level are averaged over about 0.1 eV, so beside a steep edge they take in its tail.", "The rest of the states lies in shells that aren't named, such as most elements' outer s, or in no orbital, as between the atoms. Most metals' empty p shells aren't projected on, so their neighbours' counts and shares take in part of that weight.", "These states are calculated without spin–orbit coupling, which would split Ir 5d.", "The remaining notes are on the crystal's structure and ground state.", "r²SCAN puts the magnetic metals Cr, Fe and Co too low in energy beside many of their compounds, so one that has been made can seem unstable, most of all where that element is among its competing phases.", "r²SCAN can give a metal moments that are too large, or that the real one lacks, and can choose the wrong order."], "values": {"filled_shells": {"V 3d": {"electrons_per_atom": 3.9, "centre_eV": -2.93, "lower_mark_eV": -5.6, "upper_mark_eV": -0.9}, "Co 3d": {"electrons_per_atom": 7.8, "centre_eV": -2.66, "lower_mark_eV": -4.9, "upper_mark_eV": -0.9}, "Ni 3d": {"electrons_per_atom": 8.8, "centre_eV": -2.43, "lower_mark_eV": -4.6, "upper_mark_eV": -1.1}, "Ir 5d": {"electrons_per_atom": 8.0, "centre_eV": -3.99, "lower_mark_eV": -5.9, "upper_mark_eV": -1.3}}, "states_at_the_fermi_level_per_eV_per_atom": 0.46, "mean_states_per_eV_per_atom_in_ranges_from_the_fermi_level": {"−1.5 to 0 eV": 0.96, "−0.3 to 0 eV": 0.38, "0 to 0.3 eV": 0.73, "0 to 1.5 eV": 1.4}, "shares_at_the_fermi_level_percent": {"V 3d": 36, "Co 3d": 29, "Ir 5d": 15, "Ni 3d": 14, "the rest": 7}, "states_at_the_fermi_level_per_eV_per_atom_of_its_element": {"V 3d": 0.66, "Co 3d": 0.53, "Ni 3d": 0.25, "Ir 5d": 0.27}}, "structure": {"cell": {"a": 3.599, "b": 3.636, "c": 3.678}, "sites": [["V", "1a", 0, 0, 0], ["Co", "1d", 0.5, 0, 0.5], ["Ni", "1g", 0, 0.5, 0.5], ["Ir", "1f", 0.5, 0.5, 0]], "relaxed_in": "r²SCAN", "starting_structure": "a calculated one from the Alexandria database"}, "ground_state": {"method": "r²SCAN", "program": "our DFT code", "energy_above_hull_meV_per_atom": 21, "magnetic_order": "ferrimagnetic"}, "notes_on_the_results": {"notes": ["Within 1.5 eV of the Fermi level the density of states, per eV and atom and averaged over about 0.1 eV, is highest (1.77) at +0.80 eV. Within 1.5 eV of the Fermi level it is lowest (0.37) at −0.20 eV."]}, "run_times": {"this_property": ["Our DFT code, r²SCAN single point with density of states (4 atoms, 10×10×10 k-mesh, 18×18×18 k-mesh for the density of states, spin-polarised): 45 s on 16 vCPUs (AMD EPYC)."]}}